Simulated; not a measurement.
{"formula": "AuSbTeO6", "space_group": "P-31c", "property": "Mössbauer parameters", "of": {"nucleus": "197Au"}, "method": {"name": "r²SCAN", "program": "dft", "known_error": "Those of linear gold(I) were 11 to 38% too small, and those of square-planar gold(III) up to 1.9 mm/s off, most of all where the measured one is near zero."}, "notes": ["Spin–orbit coupling is left out, which can move the gradients at and beside Au, Sb and Te. In our tests it moved some heavy elements' by next to nothing, and Bi's in Bi₂Se₃ by over half.", "The line was fitted to shifts from −1.47 to +2.45 mm/s, so one outside that range may be further off."], "caution": "The crystal's structure or ground state is in some doubt; see the notes after the results.", "structure": {"cell": {"a": 5.277, "c": 10.393}, "sites": [["Au", "2b", 0, 0, 0], ["Sb", "2c", "1/3", "2/3", 0.25], ["Te", "2d", "2/3", "1/3", 0.25], ["O", "12i", 0.0077, 0.3809, 0.6454]], "relaxed_in": "r²SCAN", "starting_structure": "a calculated one from the Alexandria database"}, "values": {"sites": {"Au": {"isomer_shift_mm_per_s": null, "quadrupole_splitting_mm_per_s": -0.52, "Vzz_1e21_V_per_m2": -4.94, "asymmetry": 0, "Vzz_axis": "along c"}}}, "ground_state": {"method": "r²SCAN", "program": "dft", "energy_above_hull_meV_per_atom": 110, "magnetic_order": "none"}, "notes_on_the_results": {"notes": ["The parameters are for atoms at rest. Velocities are for the γ ray of 77.3 keV. The splitting has the sign of eQVzz, for the ground level's tabulated quadrupole moment Q of +547 mb (Stone, IAEA, INDC(NDS)-0833, 2021).", "At Au the isomer shift comes out as −9.56 mm/s.", "By Löwdin's projections in the DFT code, Au's d orbitals hold 9.84 electrons, and dxy + dx²−y² − (dxz + dyz)/2 − dz² is −0.01, with z along the axis of Vzz. These counts move charge from anions to cations, so they compare only between sites with like neighbours, and to about 0.03 electron. A positive imbalance makes Vzz more positive, but uneven p orbitals, which aren't counted, often outweigh it.", "The isomer shift is against a source in Pt, from the density at the nucleus by a straight line that is fitted to the measured shifts of 12 sites. It misses those by nearly a fifth of their range, so the shift isn't given as a value.", "The remaining notes are on the crystal's structure and ground state.", "The ground state's bands, in r²SCAN, touch or overlap only slightly, and that functional can close a real gap."]}, "run_times": {"this_property": ["r²SCAN single point with electric field gradients (18 atoms, 864 k-points): 94 s on 4 vCPUs (Intel Xeon).", "r²SCAN single point with electric field gradients on a coarser k-mesh as a check (18 atoms, 500 k-points): 48 s on 4 vCPUs (Intel Xeon).", "r²SCAN single point (18 atoms, 500 k-points): 12 s on 16 vCPUs (AMD EPYC).", "Together these used 13 vCPU-minutes."]}}